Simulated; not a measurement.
{"formula": "Rb4YbI6", "space_group": "R-3c", "property": "band gap under pressure", "method": {"name": "r²SCAN+rVV10, from cells of slightly less and more volume with the shape and atoms relaxed, at 0 K", "program": "dft", "known_error": "In our tests of r²SCAN on nine mostly stiff crystals without moments, the gap's dE/d ln V was on average 1.0 eV from the measured one and its dE/dP 7 meV per GPa, though a soft crystal's error per GPa can be many times that."}, "notes": ["The remaining notes are on the crystal's structure and ground state.", "r²SCAN binds trivalent Yb too weakly, by about 0.6 eV for each Yb atom beyond its usual error, and divalent YbCl₂ by 0.4, in our tests against measurement.", "r²SCAN puts ytterbium's filled 4f states too high, so the real gap may be much wider than r²SCAN's.", "The ground state's band edges weren't searched for again with spin–orbit coupling, so its gap with that may be too wide. The ground state's two gaps alone don't show whether spin–orbit coupling has inverted the bands.", "With spin–orbit coupling a gap in r²SCAN+rVV10 is usually too narrow, unless the bands are inverted, so it needn't be nearer the real one than the gap without."], "caution": "Some of these results are doubtful; see the notes after them.", "values": {"gap_slope_with_pressure_meV_per_GPa": 204, "gap_slope_with_log_volume_eV": -2.68, "least_direct_gap_slope_with_log_volume_eV": -2.69, "hydrostatic_bulk_modulus_GPa": 13.2}, "structure": {"cell": {"a": 13.993, "c": 17.349}, "sites": [["Rb", "6a", 0, 0, 0.25], ["Rb", "18e", 0.3817, 0, 0.25], ["Yb", "6b", 0, 0, 0], ["I", "36f", 0.0335, 0.1963, 0.396]], "relaxed_in": "r²SCAN+rVV10", "starting_structure": "a calculated one from the Materials Project"}, "ground_state": {"method": "r²SCAN+rVV10", "program": "dft", "energy_above_hull_meV_per_atom": 0, "band_gap_eV": 0.96, "band_gap_with_spin_orbit_eV": 0.41, "magnetic_order": "none"}, "notes_on_the_results": {"notes": ["With 2% less and more volume (steps of 0.02 in ln V), and the shape and atoms relaxed, the pressure changes by +0.28 and −0.25 GPa, which is a bulk modulus of 13.2 GPa. Each 1% of volume changes a by 0.35% and c by 0.30%.", "The r²SCAN+rVV10 gap changes by +54 meV when squeezed and by −53 meV when stretched, so dE/d ln V is −2.68 eV and dE/dP is 203.5 meV per GPa.", "The gap stays direct, so the least direct gap has nearly the same slope.", "Spin–orbit coupling more than halves the gap in r²SCAN+rVV10, so these values, which leave it out, may be far off."]}, "run_times": {"this_property": ["r²SCAN+rVV10 relaxation in a fixed cell, 5 runs (22 atoms, 54 k-points): from 20 s (1 step) to 42 s (3 steps) on 16 vCPUs (AMD EPYC), summing to 2.7 min.", "r²SCAN+rVV10 single point with band energies, 3 runs (22 atoms, bands at 23 k-points): from 24 s (3×3×3 k-mesh) to 31 s (32 k-points) on 16 vCPUs (AMD EPYC), summing to 82 s.", "Together these used 65 vCPU-minutes."]}}